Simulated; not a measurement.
{"formula": "SbTeI", "space_group": "C2/m", "property": "relaxed structure and ground state", "method": {"name": "RPBE", "program": "dft", "in_general": "The crystal is relaxed with density functional theory in a plane-wave PAW code, using RPBE, a GGA functional, with spin. DFT starts from a learned potential's guess (PET-MAD or PET-OMat) where that lies near the starting structure, and from the starting structure too where the guess goes far. A few collinear magnetic orders are tried wherever a moment survives, and the relaxation keeps the starting symmetry unless such an order lowers it. All this is at 0 K, for perfectly ordered crystals, without zero-point energy, spin–orbit coupling, a Hubbard U or long-range dispersion forces.", "caveats": ["Spin–orbit coupling, which is left out, may narrow this gap. In our tests on 207 iodides, pooled over methods from PBE and r²SCAN to hybrids and G₀W₀, it took 0.2 eV off the gap in the median, and up to 0.5.", "It is sometimes given in P-1, a subgroup of this structure's C2/m."]}, "caution": "Some of these results are doubtful; see the notes after them.", "structure": {"cell": {"a": 17.957, "b": 4.397, "c": 11.353, "beta": 136.4}, "sites": [["Sb", "4i", 0.13, 0, 0.2739], ["Te", "4i", 0.2063, 0, 0.5982], ["I", "4i", 0.4543, 0, 0.1476]], "relaxed_in": "RPBE", "starting_structure": "a measured one from the Crystallography Open Database", "before_relaxation": {"space_group": "C2/m", "cell": {"a": 13.676, "b": 4.228, "c": 9.194, "beta": 128.59}, "sites": [["Sb", "4i", 0.1342, 0, 0.2534], ["Te", "4i", 0.174, 0, 0.5944], ["I", "4i", 0.4184, 0, 0.1365]]}}, "values": {"volume_Å3_per_atom": 51.51, "density_g_per_cm3": 4.04, "formation_energy_eV_per_atom": -0.249, "band_gap_eV": 1.1, "least_direct_gap_eV": 1.26, "magnetic_order": "none"}, "measured": ["Measured at an unlisted temperature: a = 13.676 Å, b = 4.228 Å, c = 9.194 Å and β = 128.59° (Ibanez et al., Journal of Solid State Chemistry, 1983; COD 1008205). The relaxed volume is 48.8% larger. In the measured cell, the relaxed fractional coordinates put every atom within 0.44 Å of its measured place."], "notes_on_the_results": {"notes": ["Relaxed SbTeI: space group C2/m, 6 atoms in the primitive cell, 51.51 Å³ per atom, 4.04 g/cm³", "Neighbours: Sb has 3 Te (1 at 2.85 and 2 at 3.07 Å) and 2 I at 3.21 Å [SbTe₃I₂ square pyramid]. Te has 3 Sb (1 at 2.85 and 2 at 3.07 Å). I has 2 Sb at 3.21 Å (87° apart).", "The strongest bonds, judged by their lengths, form chains, and the shortest contact between those is Sb–Sb at 4.29 Å.", "DFT ends in this structure from a learned potential's guess, which lay near the starting structure.", "Formation energy: −0.249 eV per atom, from rhombohedral Sb (space group R-3m), trigonal Te (space group P3_121) and solid I₂ (space group Cmce).", "Magnetism: no moments survive from a start with parallel spins.", "Band gap (RPBE): 1.10 eV, indirect, from a point near k = (1, 0.06, −0.5) to the zone-boundary point k = (0, 0, 0.5). The least direct gap is 1.26 eV, at the zone-boundary point k = (1, 0, −0.5). Spin–orbit coupling, which is left out, may narrow this gap. In our tests on 207 iodides, pooled over methods from PBE and r²SCAN to hybrids and G₀W₀, it took 0.2 eV off the gap in the median, and up to 0.5. Here k is in the reciprocal axes of the conventional cell."], "on_the_method": {"caveats": ["Its layers, chains or molecules are all but unbound in this functional, so its volume probably depends on where the relaxation stopped."]}}, "run_times": {"this_calculation": ["RPBE single point (6 atoms, 48 k-points, spin-polarised): 9 s on 4 vCPUs (AMD EPYC).", "RPBE relaxation, unconverged (6 atoms, 81 k-points, 30 steps): 5.7 min on 4 vCPUs (Intel Xeon).", "RPBE relaxation (6 atoms, 81 k-points, 2 steps): 9 s on 4 vCPUs (AMD EPYC).", "RPBE relaxation (6 atoms, 135 k-points, 7 steps): 22 s on 16 vCPUs (AMD EPYC).", "RPBE single point with band energies, 2 runs (6 atoms, 36 k-points): 19 s (bands at 41 k-points) and 28 s (bands at 85 k-points) on 4 vCPUs (Intel Xeon).", "Together these used 33 vCPU-minutes."]}}